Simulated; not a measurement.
{"formula": "SrPd4Zn6", "space_group": "P-6m2", "property": "Bader charges", "method": {"name": "r²SCAN, with Bader's analysis of the density", "program": "our DFT code", "known_error": "In our tests on over 100 crystals, our DFT code's and VASP's mean charges of an element differed by 0.01 e in the median, and by about 0.3 e at most, in perchlorates, where our DFT code's match a calculation with all the electrons."}, "notes": ["Sites are numbered by element in the order of the structure's list, and are given only where an element's atoms differ by 0.05 e or more.", "A Bader charge is not an oxidation state: in a salt it's usually smaller, and in an alloy it also counts how the atoms share the space.", "Our own script averages the atoms' charges, and gives any maximum of the density on a bond between two like atoms of a non-metal or metalloid to those atoms.", "Electrons between the atoms, as in an electride, count as an atom's unless the density has a maximum there."], "structure": {"cell": {"a": 7.234, "c": 4.116}, "sites": [["Sr", "1a", 0, 0, 0], ["Pd", "1c", "1/3", "2/3", 0], ["Pd", "3k", 0.7967, 0.2033, 0.5], ["Zn", "3j", 0.537, 0.463, 0], ["Zn", "3k", 0.2051, 0.7949, 0.5]], "relaxed_in": "r²SCAN", "starting_structure": "a calculated one from the Alexandria database"}, "values": {"mean_charges_e": {"Sr": 1.41, "Pd": -0.77, "Zn": 0.28}, "charges_of_unlike_sites_e": {"Pd1": -0.83, "Pd2": -0.74, "Zn1": 0.33, "Zn2": 0.22}, "mean_basin_volumes_Å3": {"Sr": 18.3, "Pd": 20.4, "Zn": 14.4}}, "ground_state": {"method": "r²SCAN", "program": "our DFT code", "energy_above_hull_meV_per_atom": 97, "magnetic_order": "none"}, "run_times": {"this_property": ["Our DFT code, r²SCAN single point with Bader charges (11 atoms, 588 k-points): 53 s on 4 vCPUs (AMD EPYC)."]}}